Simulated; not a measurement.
{"material": "amorphous Al₀.₈Y₀.₂O₁.₅ on Ge", "family": "amorphous insulators on silicon, germanium and other cubic channels", "design": {"channel": "Ge", "host": "Al", "guest": "Y", "share": 0.2, "nitrogen": 0}, "what": "one periodic stack of amorphous Al₀.₈Y₀.₂O₁.₅ and Ge(001), with two interfaces", "formula": "Al48Y12Ge88O106", "method": "A stack is periodic, with two abrupt interfaces on Ge(001), and has no native oxide, interlayer, hydrogen or fixed charge. The insulator has just enough extra anions to take the electrons of the faces' cut bonds. The insulator was melted and quenched between the faces by the learned potential PET-MAD, with every mass set to 25 u, under restraints that keep the channel whole, its back bonds free of anions, the anions apart and the film unpolarised. Then r²SCAN relaxed it for up to about eight steps at one k-point, with the channel's inner planes held, and lined up the two sides by the potentials at their atoms. The insulator's edges are medians over 6 cells of the glass alone, which PET-MAD quenched and r²SCAN relaxed. They are from PBE0 with 1/ε∞ of exact exchange, in one snapshot of PET-MAD's zero-point and 300 K vibrations. The channel's edges are HSE06's at r²SCAN's lattice, with the valence edge raised as spin–orbit coupling raises r²SCAN's. The code is our DFT code, but for the channel's lattice and spin–orbit shift and the glass's ε∞, which are VASP's.", "check_against_measurements": {"summary": "This method failed its check, against internal photoemission from one group on 12 channels and photoemission from seven groups on silicon. Between channels, a change in the insulator's conduction edge over the channel's valence edge was 0.68 eV off (root mean square), where 0.5 was allowed and predicting no change gives 0.70. A change of insulator was 0.69 eV off for electrons, against 0.64, and 0.87 for holes, against 0.92. Without silica, both were about twice as far off as predicting no change. Against internal photoemission, the conduction edges of insulators other than silica lay 0.5 eV too low on silicon, on average, and 0.5 eV too high on germanium. Barriers for holes were 0.7 eV too high on average, and Al₂O₃'s and HfO₂'s on silicon 0.9 to 2.3 eV too high. Nine of the alloy channels weren't compared, SiGe among them. The channel's gap, which the barrier for electrons subtracts, is unchecked, as are the density, the permittivity and the bonds.", "properties": {}}, "caveats": ["The potential feels no long-range field, and it sets where the ions near the interface end up, and so the interface's dipole. Melting eight pairs again in r²SCAN moved their mean barriers by up to 0.7 eV, and the standard errors leave that out.", "A stack has a gap if r²SCAN gives it over 0.3 eV at its one k-point. The others are averaged in, and the mean is unsound if they are the majority.", "By our own rule, a cell is partly crystallised if its cations' strongest Bragg peak is over half a perfect crystal's. Glassy ones have 0.15 to 0.4 of it, and some lie between.", "The hybrid's gaps of these glasses can miss those of real films by about 2 eV either way. Silica's is 9.9 eV against a measured 8.9 (Afanas'ev and Stesmans, 2000)."], "against_photoemission": "This very pair wasn't compared. In the check's Al₂O₃ on Ge, the insulator's conduction edge over the channel's valence edge is 0.58 eV above one group's measured value, and the barrier for holes is 0.48 eV above what follows from that group's gap of the insulator. This design may miss by another amount.", "this_stack": {"electron_barrier_ev": 3.941, "hole_barrier_ev": 2.334, "r2scan_gap_at_one_k_point_ev": 0.084}, "mean_of_all_stacks": {"electron_barrier_ev": 3.203, "hole_barrier_ev": 3.071, "percent_with_a_gap": 60.0}, "partly_crystallised": false, "strongest_bragg_peak_of_the_cations": 0.137, "mean_atom_of_the_channel_faces": {"bonds_to_insulator_anions": 1.875, "bonds_to_insulator_cations": 0.0, "bonds_along_the_face": 0.125, "share_with_under_four_bonds": 0.0}, "largest_force_left_ev_angstrom": 0.106, "quench_ps": 13.8, "structure_from_learned_potential": {"lattice_angstrom": [[11.361, 0.0, 0.0], [0.0, 11.361, 0.0], [0.0, 0.0, 33.271]], "sites_fractional": [["Ge", 0.0236, 0.0373, 0.431], ["Ge", 0.2378, 0.247, 0.431], ["Ge", 0.9906, 0.4865, 0.4389], ["Ge", 0.2879, 0.7881, 0.424], ["Ge", 0.5052, 0.9868, 0.4202], ["Ge", 0.7716, 0.2841, 0.4294], ["Ge", 0.5152, 0.5048, 0.4269], ["Ge", 0.717, 0.723, 0.4287], ["Ge", 0.1225, 0.3814, 0.3885], ["Ge", 0.3798, 0.1344, 0.3872], ["Ge", 0.1309, 0.8903, 0.3867], ["Ge", 0.3751, 0.6242, 0.386], ["Ge", 0.6339, 0.3824, 0.3824], ["Ge", 0.8745, 0.1307, 0.3879], ["Ge", 0.6283, 0.8643, 0.3801], ["Ge", 0.8817, 0.627, 0.3917], ["Ge", 0.0001, 0.2538, 0.3437], ["Ge", 0.255, 0.0091, 0.3424], ["Ge", 0.0032, 0.7551, 0.3459], ["Ge", 0.2482, 0.5005, 0.3437], ["Ge", 0.5039, 0.2542, 0.3427], ["Ge", 0.7542, 0.0017, 0.343], ["Ge", 0.4977, 0.7432, 0.3403], ["Ge", 0.7606, 0.5087, 0.3424], ["Ge", 0.125, 0.125, 0.2988], ["Ge", 0.375, 0.375, 0.2988], ["Ge", 0.125, 0.625, 0.2988], ["Ge", 0.375, 0.875, 0.2988], ["Ge", 0.625, 0.125, 0.2988], ["Ge", 0.875, 0.375, 0.2988], ["Ge", 0.625, 0.625, 0.2988], ["Ge", 0.875, 0.875, 0.2988], ["Ge", 0.0, 0.0, 0.2561], ["Ge", 0.25, 0.25, 0.2561], ["Ge", 0.0, 0.5, 0.2561], ["Ge", 0.25, 0.75, 0.2561], ["Ge", 0.5, 0.0, 0.2561], ["Ge", 0.75, 0.25, 0.2561], ["Ge", 0.5, 0.5, 0.2561], ["Ge", 0.75, 0.75, 0.2561], ["Ge", 0.125, 0.375, 0.2134], ["Ge", 0.375, 0.125, 0.2134], ["Ge", 0.125, 0.875, 0.2134], ["Ge", 0.375, 0.625, 0.2134], ["Ge", 0.625, 0.375, 0.2134], ["Ge", 0.875, 0.125, 0.2134], ["Ge", 0.625, 0.875, 0.2134], ["Ge", 0.875, 0.625, 0.2134], ["Ge", 0.0, 0.25, 0.1707], ["Ge", 0.25, 0.0, 0.1707], ["Ge", 0.0, 0.75, 0.1707], ["Ge", 0.25, 0.5, 0.1707], ["Ge", 0.5, 0.25, 0.1707], ["Ge", 0.75, 0.0, 0.1707], ["Ge", 0.5, 0.75, 0.1707], ["Ge", 0.75, 0.5, 0.1707], ["Ge", 0.125, 0.125, 0.128], ["Ge", 0.375, 0.375, 0.128], ["Ge", 0.125, 0.625, 0.128], ["Ge", 0.375, 0.875, 0.128], ["Ge", 0.625, 0.125, 0.128], ["Ge", 0.875, 0.375, 0.128], ["Ge", 0.625, 0.625, 0.128], ["Ge", 0.875, 0.875, 0.128], ["Ge", 0.0069, 0.9955, 0.0872], ["Ge", 0.2509, 0.2516, 0.0867], ["Ge", 0.0018, 0.4991, 0.0835], ["Ge", 0.2576, 0.7427, 0.0837], ["Ge", 0.505, 0.9962, 0.0862], ["Ge", 0.7533, 0.2516, 0.0833], ["Ge", 0.5076, 0.4915, 0.0883], ["Ge", 0.7585, 0.7474, 0.0866], ["Ge", 0.1324, 0.3758, 0.0423], ["Ge", 0.3866, 0.1314, 0.0481], ["Ge", 0.1363, 0.8771, 0.044], ["Ge", 0.3851, 0.6042, 0.0444], ["Ge", 0.6375, 0.3923, 0.0412], ["Ge", 0.8882, 0.1236, 0.0456], ["Ge", 0.6354, 0.8734, 0.0454], ["Ge", 0.8831, 0.631, 0.0407], ["Ge", 0.0289, 0.2277, 0.0025], ["Ge", 0.2484, 0.0265, 0.0059], ["Ge", 0.9991, 0.7756, 0.9998], ["Ge", 0.2805, 0.4668, 0.9969], ["Ge", 0.4966, 0.27, 0.0056], ["Ge", 0.781, 0.9826, 0.0051], ["Ge", 0.5373, 0.7136, 0.01], ["Ge", 0.7201, 0.5586, 0.9972], ["O", 0.8648, 0.2258, 0.7242], ["O", 0.8143, 0.7416, 0.8193], ["Y", 0.6769, 0.1412, 0.5958], ["Al", 0.6143, 0.1314, 0.4924], ["O", 0.3978, 0.8903, 0.4412], ["Al", 0.2357, 0.8352, 0.5115], ["O", 0.1543, 0.6854, 0.706], ["O", 0.7486, 0.8282, 0.7476], ["O", 0.1672, 0.1113, 0.8939], ["Al", 0.1945, 0.722, 0.7561], ["Al", 0.0099, 0.7826, 0.5771], ["O", 0.639, 0.5109, 0.6123], ["O", 0.1541, 0.8681, 0.8744], ["Al", 0.2517, 0.8094, 0.6126], ["O", 0.6137, 0.6143, 0.4472], ["Al", 0.9268, 0.227, 0.5781], ["O", 0.7668, 0.0454, 0.9574], ["O", 0.004, 0.3613, 0.5812], ["O", 0.8811, 0.3774, 0.4507], ["O", 0.7841, 0.2945, 0.5765], ["O", 0.2994, 0.2576, 0.548], ["Y", 0.8265, 0.4242, 0.7265], ["O", 0.7338, 0.7614, 0.5549], ["O", 0.0554, 0.0322, 0.8206], ["Y", 0.4528, 0.9466, 0.6374], ["O", 0.2181, 0.8851, 0.7716], ["O", 0.4694, 0.1664, 0.5022], ["O", 0.7302, 0.8579, 0.8955], ["O", 0.5049, 0.4208, 0.4721], ["Al", 0.6837, 0.8088, 0.7967], ["Al", 0.4283, 0.8961, 0.9485], ["O", 0.5366, 0.635, 0.5404], ["O", 0.2268, 0.5319, 0.9548], ["O", 0.1978, 0.5799, 0.783], ["O", 0.0184, 0.1667, 0.5388], ["Al", 0.8673, 0.9108, 0.7224], ["Al", 0.6824, 0.8069, 0.6027], ["O", 0.6912, 0.2669, 0.4776], ["O", 0.9009, 0.7008, 0.8979], ["O", 0.4922, 0.0858, 0.5954], ["Al", 0.4721, 0.8052, 0.7378], ["O", 0.5296, 0.525, 0.8246], ["O", 0.5402, 0.1737, 0.804], ["Al", 0.6833, 0.6586, 0.5188], ["O", 0.4729, 0.5777, 0.6757], ["O", 0.967, 0.2675, 0.9581], ["Al", 0.5351, 0.5001, 0.5728], ["O", 0.7339, 0.9516, 0.6059], ["O", 0.3251, 0.0089, 0.9603], ["Y", 0.0094, 0.6698, 0.6624], ["O", 0.0482, 0.7664, 0.7857], ["O", 0.7327, 0.098, 0.8895], ["O", 0.3845, 0.864, 0.526], ["O", 0.3286, 0.7973, 0.6577], ["O", 0.6553, 0.165, 0.6643], ["Al", 0.9352, 0.6629, 0.7969], ["O", 0.1366, 0.6597, 0.8864], ["O", 0.6896, 0.5879, 0.708], ["Y", 0.9796, 0.195, 0.7787], ["Al", 0.0134, 0.3165, 0.9108], ["O", 0.0445, 0.5127, 0.4884], ["Al", 0.157, 0.514, 0.9077], ["Al", 0.7825, 0.2214, 0.86], ["Y", 0.3097, 0.1848, 0.9187], ["O", 0.3972, 0.4916, 0.5953], ["O", 0.4738, 0.1546, 0.7189], ["Al", 0.3981, 0.4645, 0.6481], ["O", 0.4173, 0.3655, 0.7614], ["O", 0.4054, 0.8309, 0.9029], ["O", 0.1232, 0.1494, 0.4496], ["O", 0.8925, 0.517, 0.6568], ["Al", 0.1889, 0.6158, 0.8365], ["O", 0.1782, 0.5171, 0.555], ["Al", 0.6376, 0.3979, 0.5033], ["Al", 0.8731, 0.9709, 0.6293], ["O", 0.4569, 0.9435, 0.7629], ["Y", 0.5558, 0.9352, 0.8706], ["Y", 0.551, 0.4891, 0.7522], ["O", 0.2445, 0.4929, 0.8618], ["O", 0.3268, 0.7078, 0.5806], ["O", 0.3753, 0.3441, 0.9796], ["Al", 0.4165, 0.217, 0.7659], ["Y", 0.3536, 0.0639, 0.5504], ["O", 0.3528, 0.7099, 0.7347], ["Al", 0.0881, 0.4573, 0.7894], ["O", 0.1699, 0.3349, 0.9048], ["O", 0.0722, 0.7635, 0.9555], ["O", 0.9675, 0.9894, 0.7514], ["Al", 0.3023, 0.8357, 0.8647], ["O", 0.2598, 0.5472, 0.6498], ["Y", 0.1329, 0.3349, 0.5326], ["Al", 0.543, 0.0194, 0.7268], ["O", 0.8756, 0.8673, 0.9901], ["O", 0.5304, 0.8269, 0.5947], ["O", 0.2995, 0.1305, 0.7799], ["Al", 0.3025, 0.6673, 0.6848], ["Al", 0.7924, 0.6947, 0.7219], ["O", 0.7265, 0.5108, 0.5211], ["Al", 0.4053, 0.3059, 0.5111], ["Al", 0.5485, 0.2628, 0.687], ["Al", 0.4854, 0.6702, 0.8238], ["O", 0.6396, 0.3574, 0.7135], ["O", 0.7844, 0.5218, 0.9524], ["O", 0.9512, 0.6348, 0.5644], ["O", 0.0001, 0.4744, 0.9131], ["Al", 0.7602, 0.7244, 0.8695], ["O", 0.3688, 0.2797, 0.8612], ["O", 0.4417, 0.3266, 0.6585], ["O", 0.6178, 0.0276, 0.4542], ["O", 0.5529, 0.7239, 0.775], ["O", 0.332, 0.7077, 0.8343], ["O", 0.3706, 0.9513, 0.8387], ["O", 0.5331, 0.37, 0.5419], ["Al", 0.3281, 0.9856, 0.7894], ["O", 0.583, 0.2089, 0.9688], ["O", 0.283, 0.955, 0.6017], ["O", 0.7184, 0.4479, 0.786], ["O", 0.0204, 0.5593, 0.824], ["O", 0.2802, 0.3237, 0.4749], ["O", 0.802, 0.1713, 0.8103], ["O", 0.6624, 0.9563, 0.8136], ["O", 0.5317, 0.8928, 0.6967], ["O", 0.6981, 0.7245, 0.6451], ["Al", 0.2325, 0.3433, 0.8523], ["O", 0.837, 0.0027, 0.6812], ["Al", 0.6257, 0.5968, 0.6587], ["O", 0.1887, 0.9835, 0.5161], ["Al", 0.6712, 0.4663, 0.8355], ["O", 0.9611, 0.9181, 0.5508], ["Al", 0.818, 0.9743, 0.9103], ["O", 0.949, 0.8374, 0.6232], ["O", 0.9172, 0.2686, 0.875], ["Al", 0.0721, 0.6064, 0.5311], ["O", 0.4258, 0.7928, 0.9861], ["O", 0.1337, 0.3256, 0.8138], ["Y", 0.7956, 0.9168, 0.5194], ["O", 0.9562, 0.9941, 0.4769], ["O", 0.1549, 0.1413, 0.9878], ["O", 0.1184, 0.7557, 0.5347], ["O", 0.9645, 0.9423, 0.9001], ["O", 0.6023, 0.7509, 0.8467], ["O", 0.7507, 0.557, 0.8713], ["O", 0.6537, 0.3198, 0.859], ["Al", 0.4515, 0.7593, 0.5564], ["Al", 0.083, 0.0072, 0.8714], ["O", 0.9066, 0.778, 0.7002], ["O", 0.2312, 0.7424, 0.4693], ["O", 0.5101, 0.1371, 0.8937], ["O", 0.8946, 0.1149, 0.612], ["Al", 0.0675, 0.9212, 0.784], ["Al", 0.6229, 0.106, 0.9326], ["Al", 0.6777, 0.0973, 0.7926], ["Al", 0.2598, 0.5747, 0.595], ["Al", 0.515, 0.2387, 0.8528], ["Al", 0.8676, 0.5516, 0.9083], ["O", 0.8815, 0.605, 0.7522], ["O", 0.1289, 0.7167, 0.6113], ["O", 0.6971, 0.0729, 0.5309], ["O", 0.9948, 0.3837, 0.7573], ["Al", 0.0424, 0.0226, 0.5223], ["O", 0.5601, 0.9666, 0.9406], ["Y", 0.8456, 0.479, 0.594], ["O", 0.7432, 0.7601, 0.48], ["Al", 0.0417, 0.7788, 0.903], ["Al", 0.77, 0.1344, 0.6991], ["O", 0.685, 0.0681, 0.7404]]}, "structure_after_r2scan": {"lattice_angstrom": [[11.361, 0.0, 0.0], [0.0, 11.361, 0.0], [0.0, 0.0, 33.271]], "sites_fractional": [["Ge", 0.0164, 0.031, 0.4271], ["Ge", 0.2268, 0.2438, 0.4301], ["Ge", 0.9723, 0.4755, 0.4348], ["Ge", 0.2766, 0.7831, 0.4226], ["Ge", 0.49, 0.9817, 0.4179], ["Ge", 0.7505, 0.2728, 0.4283], ["Ge", 0.5102, 0.5042, 0.4202], ["Ge", 0.7075, 0.7288, 0.432], ["Ge", 0.1147, 0.3784, 0.3868], ["Ge", 0.3709, 0.134, 0.3863], ["Ge", 0.126, 0.8881, 0.3838], ["Ge", 0.367, 0.6234, 0.3834], ["Ge", 0.6279, 0.3767, 0.3786], ["Ge", 0.8659, 0.1275, 0.3863], ["Ge", 0.6236, 0.8643, 0.3799], ["Ge", 0.8731, 0.6306, 0.3925], ["Ge", 0.9951, 0.2503, 0.3432], ["Ge", 0.2523, 0.007, 0.3416], ["Ge", 0.9996, 0.7517, 0.345], ["Ge", 0.2429, 0.4968, 0.3425], ["Ge", 0.4981, 0.2487, 0.3413], ["Ge", 0.7501, 0.9982, 0.3422], ["Ge", 0.4958, 0.7411, 0.3403], ["Ge", 0.7585, 0.5076, 0.3426], ["Ge", 0.125, 0.125, 0.2988], ["Ge", 0.375, 0.375, 0.2988], ["Ge", 0.125, 0.625, 0.2988], ["Ge", 0.375, 0.875, 0.2988], ["Ge", 0.625, 0.125, 0.2988], ["Ge", 0.875, 0.375, 0.2988], ["Ge", 0.625, 0.625, 0.2988], ["Ge", 0.875, 0.875, 0.2988], ["Ge", 0.0, 0.0, 0.2561], ["Ge", 0.25, 0.25, 0.2561], ["Ge", 0.0, 0.5, 0.2561], ["Ge", 0.25, 0.75, 0.2561], ["Ge", 0.5, 0.0, 0.2561], ["Ge", 0.75, 0.25, 0.2561], ["Ge", 0.5, 0.5, 0.2561], ["Ge", 0.75, 0.75, 0.2561], ["Ge", 0.125, 0.375, 0.2134], ["Ge", 0.375, 0.125, 0.2134], ["Ge", 0.125, 0.875, 0.2134], ["Ge", 0.375, 0.625, 0.2134], ["Ge", 0.625, 0.375, 0.2134], ["Ge", 0.875, 0.125, 0.2134], ["Ge", 0.625, 0.875, 0.2134], ["Ge", 0.875, 0.625, 0.2134], ["Ge", 0.0, 0.25, 0.1707], ["Ge", 0.25, 0.0, 0.1707], ["Ge", 0.0, 0.75, 0.1707], ["Ge", 0.25, 0.5, 0.1707], ["Ge", 0.5, 0.25, 0.1707], ["Ge", 0.75, 0.0, 0.1707], ["Ge", 0.5, 0.75, 0.1707], ["Ge", 0.75, 0.5, 0.1707], ["Ge", 0.125, 0.125, 0.128], ["Ge", 0.375, 0.375, 0.128], ["Ge", 0.125, 0.625, 0.128], ["Ge", 0.375, 0.875, 0.128], ["Ge", 0.625, 0.125, 0.128], ["Ge", 0.875, 0.375, 0.128], ["Ge", 0.625, 0.625, 0.128], ["Ge", 0.875, 0.875, 0.128], ["Ge", 0.0036, 0.9954, 0.0863], ["Ge", 0.2494, 0.2518, 0.0864], ["Ge", 0.9992, 0.5003, 0.0834], ["Ge", 0.2536, 0.7439, 0.0833], ["Ge", 0.5029, 0.9975, 0.0858], ["Ge", 0.751, 0.2517, 0.0831], ["Ge", 0.5045, 0.492, 0.0875], ["Ge", 0.7563, 0.7492, 0.0856], ["Ge", 0.1259, 0.3732, 0.0417], ["Ge", 0.3817, 0.1303, 0.0461], ["Ge", 0.1268, 0.8727, 0.0413], ["Ge", 0.3762, 0.6028, 0.0435], ["Ge", 0.632, 0.3893, 0.0393], ["Ge", 0.8803, 0.1198, 0.0437], ["Ge", 0.628, 0.8716, 0.0436], ["Ge", 0.876, 0.6276, 0.0391], ["Ge", 0.0213, 0.2251, 0.0016], ["Ge", 0.2377, 0.0267, 0.0056], ["Ge", 0.9867, 0.7717, 0.9963], ["Ge", 0.2695, 0.4639, 0.9951], ["Ge", 0.4882, 0.27, 0.0027], ["Ge", 0.7722, 0.9792, 0.0021], ["Ge", 0.5293, 0.7098, 0.0094], ["Ge", 0.7095, 0.558, 0.9962], ["O", 0.8292, 0.2111, 0.7208], ["O", 0.7747, 0.7283, 0.812], ["Y", 0.6357, 0.1243, 0.5959], ["Al", 0.5874, 0.1213, 0.4917], ["O", 0.3877, 0.8821, 0.4396], ["Al", 0.2043, 0.8159, 0.5098], ["O", 0.1154, 0.6574, 0.7059], ["O", 0.7041, 0.8138, 0.7401], ["O", 0.1446, 0.0896, 0.8887], ["Al", 0.1498, 0.7043, 0.7555], ["Al", 0.9759, 0.7597, 0.5727], ["O", 0.5928, 0.5027, 0.6097], ["O", 0.1251, 0.8491, 0.869], ["Al", 0.2073, 0.7836, 0.6113], ["O", 0.6066, 0.6129, 0.4392], ["Al", 0.8793, 0.2076, 0.5712], ["O", 0.7465, 0.0359, 0.9538], ["O", 0.9579, 0.3409, 0.5746], ["O", 0.8617, 0.3682, 0.4458], ["O", 0.7369, 0.2773, 0.5725], ["O", 0.2572, 0.2265, 0.5474], ["Y", 0.788, 0.4089, 0.7258], ["O", 0.6931, 0.7279, 0.562], ["O", 0.0185, 0.0149, 0.8167], ["Y", 0.3985, 0.9295, 0.6386], ["O", 0.1782, 0.8658, 0.7707], ["O", 0.4396, 0.1487, 0.5011], ["O", 0.7046, 0.844, 0.8913], ["O", 0.493, 0.4208, 0.4632], ["Al", 0.6473, 0.7966, 0.7907], ["Al", 0.408, 0.8843, 0.947], ["O", 0.4966, 0.618, 0.5384], ["O", 0.2032, 0.5163, 0.9527], ["O", 0.1505, 0.5696, 0.7874], ["O", 0.9756, 0.1461, 0.5328], ["Al", 0.8264, 0.8969, 0.7182], ["Al", 0.6391, 0.7825, 0.6083], ["O", 0.6658, 0.2563, 0.4757], ["O", 0.8752, 0.6886, 0.8907], ["O", 0.4534, 0.0579, 0.5944], ["Al", 0.4291, 0.7857, 0.7365], ["O", 0.4986, 0.5092, 0.8224], ["O", 0.5043, 0.1602, 0.8004], ["Al", 0.6481, 0.6414, 0.5214], ["O", 0.422, 0.5604, 0.6724], ["O", 0.9473, 0.2591, 0.9586], ["Al", 0.4885, 0.4848, 0.5707], ["O", 0.6989, 0.9247, 0.6025], ["O", 0.3055, 0.9966, 0.9591], ["Y", 0.9712, 0.6485, 0.6629], ["O", 0.0003, 0.75, 0.7774], ["O", 0.7012, 0.0805, 0.8855], ["O", 0.3526, 0.8431, 0.5254], ["O", 0.2795, 0.775, 0.657], ["O", 0.6167, 0.1514, 0.6618], ["Al", 0.8849, 0.6468, 0.786], ["O", 0.1087, 0.6376, 0.8815], ["O", 0.6385, 0.5609, 0.7064], ["Y", 0.9456, 0.1801, 0.7743], ["Al", 0.9798, 0.3052, 0.9098], ["O", 0.0245, 0.4945, 0.484], ["Al", 0.1303, 0.4949, 0.9062], ["Al", 0.7498, 0.2066, 0.8574], ["Y", 0.2798, 0.1658, 0.9165], ["O", 0.3513, 0.4678, 0.5926], ["O", 0.4329, 0.133, 0.7157], ["Al", 0.3518, 0.4419, 0.6456], ["O", 0.3777, 0.3462, 0.7563], ["O", 0.3777, 0.8242, 0.9011], ["O", 0.113, 0.1443, 0.4459], ["O", 0.8491, 0.5073, 0.6495], ["Al", 0.191, 0.5996, 0.8377], ["O", 0.1397, 0.4918, 0.5529], ["Al", 0.6019, 0.3871, 0.4997], ["Al", 0.8385, 0.9536, 0.6271], ["O", 0.4149, 0.9246, 0.7602], ["Y", 0.5309, 0.9229, 0.8683], ["Y", 0.5151, 0.4681, 0.7522], ["O", 0.2268, 0.471, 0.8618], ["O", 0.2875, 0.6848, 0.5798], ["O", 0.3655, 0.3447, 0.9784], ["Al", 0.3771, 0.1985, 0.7633], ["Y", 0.3171, 0.0367, 0.5494], ["O", 0.3111, 0.6889, 0.7341], ["Al", 0.0383, 0.4433, 0.7903], ["O", 0.1367, 0.3172, 0.9028], ["O", 0.0483, 0.7469, 0.9504], ["O", 0.9283, 0.974, 0.747], ["Al", 0.2767, 0.828, 0.8628], ["O", 0.2144, 0.5222, 0.6482], ["Y", 0.0947, 0.3119, 0.5304], ["Al", 0.5042, 0.9993, 0.7251], ["O", 0.8649, 0.8645, 0.9857], ["O", 0.4885, 0.8015, 0.5985], ["O", 0.2582, 0.1129, 0.7758], ["Al", 0.2632, 0.6418, 0.6843], ["Al", 0.737, 0.6852, 0.7076], ["O", 0.6922, 0.4953, 0.5195], ["Al", 0.3667, 0.2787, 0.5146], ["Al", 0.508, 0.2442, 0.6861], ["Al", 0.4626, 0.6562, 0.8218], ["O", 0.6018, 0.3335, 0.7131], ["O", 0.7628, 0.5236, 0.9496], ["O", 0.9137, 0.6167, 0.5571], ["O", 0.9717, 0.4625, 0.9102], ["Al", 0.7321, 0.7121, 0.8639], ["O", 0.3341, 0.258, 0.8573], ["O", 0.4069, 0.3075, 0.655], ["O", 0.5996, 0.0262, 0.4513], ["O", 0.5169, 0.7074, 0.7721], ["O", 0.3139, 0.6964, 0.8338], ["O", 0.3411, 0.9406, 0.8356], ["O", 0.4897, 0.3607, 0.5365], ["Al", 0.2879, 0.9694, 0.7874], ["O", 0.566, 0.2058, 0.9643], ["O", 0.2383, 0.928, 0.5986], ["O", 0.6865, 0.4333, 0.7841], ["O", 0.9378, 0.5324, 0.8154], ["O", 0.2618, 0.3159, 0.4752], ["O", 0.768, 0.1584, 0.8072], ["O", 0.6265, 0.9429, 0.8086], ["O", 0.4881, 0.8732, 0.6943], ["O", 0.6551, 0.7077, 0.6531], ["Al", 0.1979, 0.3234, 0.8507], ["O", 0.7984, 0.9935, 0.6772], ["Al", 0.5752, 0.5731, 0.6582], ["O", 0.1563, 0.9639, 0.5127], ["Al", 0.6411, 0.4515, 0.8339], ["O", 0.9294, 0.8914, 0.5432], ["Al", 0.7914, 0.9598, 0.9072], ["O", 0.9209, 0.8264, 0.6172], ["O", 0.8796, 0.2554, 0.8758], ["Al", 0.04, 0.5846, 0.5279], ["O", 0.4149, 0.7756, 0.9826], ["O", 0.0916, 0.315, 0.8143], ["Y", 0.7473, 0.8957, 0.5325], ["O", 0.9413, 0.9791, 0.4688], ["O", 0.1479, 0.1415, 0.9846], ["O", 0.0903, 0.7318, 0.5316], ["O", 0.9374, 0.9276, 0.8962], ["O", 0.5736, 0.7397, 0.8437], ["O", 0.7181, 0.5454, 0.8685], ["O", 0.6203, 0.304, 0.856], ["Al", 0.4135, 0.7395, 0.5578], ["Al", 0.0535, 0.9896, 0.8671], ["O", 0.8599, 0.7724, 0.6904], ["O", 0.2083, 0.7335, 0.4651], ["O", 0.4803, 0.1227, 0.8915], ["O", 0.85, 0.092, 0.604], ["Al", 0.0254, 0.9034, 0.7803], ["Al", 0.5978, 0.0951, 0.9299], ["Al", 0.643, 0.0851, 0.7894], ["Al", 0.2131, 0.554, 0.5941], ["Al", 0.4815, 0.2221, 0.8502], ["Al", 0.8405, 0.5419, 0.9036], ["O", 0.8399, 0.5992, 0.7381], ["O", 0.0883, 0.6847, 0.6082], ["O", 0.6615, 0.0607, 0.5312], ["O", 0.963, 0.367, 0.753], ["Al", 0.0078, 0.0013, 0.517], ["O", 0.5389, 0.9553, 0.9388], ["Y", 0.8053, 0.4632, 0.5888], ["O", 0.7069, 0.7525, 0.4853], ["Al", 0.0152, 0.761, 0.898], ["Al", 0.7301, 0.1223, 0.6971], ["O", 0.6456, 0.0538, 0.7372]]}, "definitions": "The barrier for holes is the channel's valence edge less the insulator's, and that for electrons is the insulator's conduction edge less the channel's. By our own rule, the glass's valence edge passes over one filled level for every 20 anions, which in oxides usually puts it 0.2 to 0.7 eV under the highest, and with nitrogen can put it further. Its conduction edge passes over up to as many empty levels that are spread over fewer than ten atoms.", "run_times": ["r²SCAN and HSE06 on the channel's crystal in our DFT code (8 atoms): 44 s on 16 vCPUs (Intel Xeon).", "melt, quench and vibrations of the glass with PET-MAD, 6 runs (115 atoms): 1,023 to 2,769 s each on 4 vCPUs (AMD EPYC, Intel Xeon).", "r²SCAN relaxation of the glass in our DFT code, 6 runs (115 atoms): 111 to 410 s each on 16 vCPUs (AMD EPYC, Intel Xeon).", "levels of the glass in our DFT code, once with HSE06 and twice with dielectric-dependent PBE0, 6 runs (115 atoms): 162 to 197 s each on 16 vCPUs (AMD EPYC).", "melt and quench of the insulator on the channel with PET-MAD, 10 runs (254 atoms): 640 to 1,597 s each on 16 vCPUs (AMD EPYC, Intel Xeon).", "r²SCAN relaxation of the stack in our DFT code, 10 runs (254 atoms): 214 to 675 s each on 16 vCPUs (AMD EPYC)."]}